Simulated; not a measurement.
{"formula": "La6Si2C", "space_group": "P2_1/c", "property": "plasma frequency and Fermi velocity", "method": {"name": "r²SCAN", "program": "The DFT code and BoltzTraP2 26.3.1", "known_error": "In our tests on 28 metals, its plasma frequencies missed the measured ones by 13% in the median and were mostly too high, most of all in the magnets Fe and FeSn, at 1.7 and 2.6 times the measured."}, "notes": ["BoltzTraP2 interpolated the bands from 819 irreducible k-points. The sums over the Fermi surface are at 300 K, without spin–orbit coupling. The plasma frequency is Drude's, unscreened. All electrons are taken to have one mean free path λ, which isn't calculated. Correlations that make electrons heavier are left out.", "These are the figures of the magnetic order that is given, and can change much with that order.", "The remaining notes are on the crystal's structure and ground state.", "r²SCAN can give a metal moments that are too large, or that the real one lacks, and can choose the wrong order."], "caution": "The crystal's structure or ground state is in some doubt; see the notes after the results.", "values": {"plasma_frequency_eV": 1.13, "rms_fermi_velocity_1e5_m_per_s": 1.62, "resistivity_times_mean_free_path_1e-16_ohm_m2": 68.0, "lowest_plasma_frequency_eV": 1.02, "highest_plasma_frequency_eV": 1.2, "resistivity_times_mean_free_path_along_best_axis_1e-16_ohm_m2": 63.1, "resistivity_times_mean_free_path_along_worst_axis_1e-16_ohm_m2": 80.3, "spin_polarisation_of_current_percent": 33}, "structure": {"cell": {"a": 6.676, "b": 8.016, "c": 11.963, "beta": 121.92}, "sites": [["La", "4e", 0.1219, 0.0293, 0.2435], ["La", "4e", 0.2014, 0.6941, 0.0555], ["La", "4e", 0.3798, 0.1599, 0.0537], ["Si", "4e", 0.318, 0.1161, 0.7481], ["C", "2a", 0, 0, 0]], "relaxed_in": "r²SCAN", "starting_structure": "a calculated one from the Alexandria database"}, "ground_state": {"method": "r²SCAN", "program": "dft", "energy_above_hull_meV_per_atom": 8, "magnetic_order": "ferromagnetic", "kind_of_order_is_decided_in_this_method": false}, "notes_on_the_results": {"notes": ["The plasma frequency is 1.20 eV along b, 1.17 at 26° from the normal to the bc plane and 1.02 at 6° from [10−1], with a root mean square of 1.13.", "The resistivity times λ is 63.1 × 10⁻¹⁶ Ω m² along b, 63.3 at 22° from [101] and 80.3 at 14° from [10−1], with a harmonic mean of 68.0.", "The mean plasma frequency is 0.92 eV for the majority spin and 0.65 eV for the minority spin, which add in squares. In these sums the two spins have 0.31 and 0.25 states per eV and atom, with root-mean-square velocities of 1.77 and 1.40 × 10⁵ m/s. With one relaxation time, the current's spin polarisation is 33%, in favour of the majority spin.", "The remaining notes are on the crystal's structure and ground state.", "The magnetic order is undecided, since a rougher run with opposed spins, which are slight within the atomic spheres, ended near or below parallel spins and wasn't followed up."]}, "run_times": {"this_property": ["r²SCAN single point with band energies, 8 runs (18 atoms, 180 k-points, spin-polarised): from 1.7 min (bands at 45 k-points) to 3.0 min (bands at 320 k-points) on 16 vCPUs (AMD EPYC), summing to 20 min.", "BoltzTraP2, band interpolation and Boltzmann transport, 4 runs (18 atoms): from 3 s (19 bands, 45 irreducible k-points) to 7 s (20 bands, 819 irreducible k-points) on 4 vCPUs, summing to 16 s.", "Together these used 5.5 vCPU-hours."]}}